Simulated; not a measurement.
{"formula": "MgMnGa2", "space_group": "P4/mmm", "property": "orbital make-up of the electronic states", "method": {"name": "r²SCAN, with Löwdin's projections of the states", "program": "our DFT code", "known_error": "In our tests on 61 crystals, our DFT code and VASP agreed within 0.05 eV on a centre and 1 point on a share nine times in ten, but another choice of orbitals often changes a share by 10 to 60% of itself, and typically moves a centre by 0.1 eV, or by 0.3 for an early metal's d and 0.7 for a metal's p."}, "notes": ["Our DFT code projects the states on free atoms' orbitals, made orthogonal by Löwdin's method, and our own script averages over energy, so counts and shares are approximate.", "A shell's centre is the mean energy of the middle 80% of its filled states, over all its element's atoms, and its marks are the means around their 10% and 90% points. Its count includes its share of the bonds, so a formally empty shell has one too.", "Energies are from the Fermi level, and states are counted down to −12 eV, or −17 for Ga 4s and Ga 4p. A shell may have gaps between its marks, so its centre is a mean and needn't be a level. Weight in a distant band can pull a mark far out, and the centre too.", "Densities of states are of both spins, and are converged to about 5%, except beside narrow peaks and in dips. Those at the Fermi level are averaged over about 0.1 eV, so beside a steep edge they take in its tail.", "The rest of the states lies in shells that aren't named, such as most elements' outer s, or in no orbital, as between the atoms. Most metals' empty p shells aren't projected on, so their neighbours' counts and shares take in part of that weight.", "The remaining notes are on the crystal's structure and ground state.", "r²SCAN can give a metal moments that are too large, or that the real one lacks, and can choose the wrong order."], "caution": "The crystal's structure or ground state is in some doubt; see the notes after the results.", "values": {"filled_shells": {"Mn 3d": {"electrons_per_atom": 5.7, "centre_eV": -2.82, "lower_mark_eV": -4.5, "upper_mark_eV": -0.9}, "Ga 4s": {"electrons_per_atom": 1.3, "centre_eV": -6.56, "lower_mark_eV": -9.7, "upper_mark_eV": -1.8}, "Ga 4p": {"electrons_per_atom": 2.7, "centre_eV": -3.49, "lower_mark_eV": -7.9, "upper_mark_eV": -0.7}}, "states_at_the_fermi_level_per_eV_per_atom": 0.32, "mean_states_per_eV_per_atom_in_ranges_from_the_fermi_level": {"−1.5 to 0 eV": 0.45, "−0.3 to 0 eV": 0.34, "0 to 0.3 eV": 0.29, "0 to 1.5 eV": 0.45}, "shares_at_the_fermi_level_percent": {"Ga 4p": 45, "Mn 3d": 31, "Ga 4s": 10, "the rest": 14}, "states_at_the_fermi_level_per_eV_per_atom_of_its_element": {"Mn 3d": 0.4, "Ga 4s": 0.062, "Ga 4p": 0.28}}, "structure": {"cell": {"a": 2.881, "c": 7.814}, "sites": [["Mg", "1a", 0, 0, 0], ["Mn", "1b", 0, 0, 0.5], ["Ga", "2h", 0.5, 0.5, 0.2716]], "relaxed_in": "r²SCAN", "starting_structure": "a calculated one from the Alexandria database"}, "ground_state": {"method": "r²SCAN", "program": "our DFT code", "energy_above_hull_meV_per_atom": 66, "magnetic_order": "antiferromagnetic", "kind_of_order_is_decided_in_this_method": false}, "notes_on_the_results": {"notes": ["Within 1.5 eV of the Fermi level the density of states, per eV and atom and averaged over about 0.1 eV, is highest (0.61) at −0.45 eV. Within 1.5 eV of the Fermi level it is lowest (0.28) at +0.15 eV.", "The remaining notes are on the crystal's structure and ground state.", "The magnetic order is undecided, since the lowest states are too close to rank with confidence."]}, "run_times": {"this_property": ["Our DFT code, r²SCAN single point with density of states (8 atoms, 432 k-points, 2,645-point k-mesh for the density of states, spin-polarised): 22 s on 16 vCPUs (Intel Xeon)."]}}